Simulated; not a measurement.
{"material": "amorphous SiO₂/largely crystalline HfO₂ with an oxide layer of 75% Nb and 25% Lu", "family": "dipole layers between amorphous silica and largely crystalline hafnia", "design": {"dopant": "Lu", "codopant": "Nb", "share": 75}, "added_cations_1e14_per_cm2": {"Lu": 1.81, "Nb": 5.44}, "method": "Learned potentials made this structure. NEP89 quenched the two films, and PET-MAD relaxed them, and then, with every mass set to 25 u, melted the middle of the stack at 5000 K, held it at 3200 K for 4.5 ps, cooled it to 1400 K in 9 ps and then to 100 K, and relaxed it. r²SCAN at 500 eV (PAW, Γ point, dipole correction) then relaxed it for up to 12 steps, towards 0.12 eV/Å. Atoms tagged 0 stayed where the potentials put them, and those tagged 2 moved as one body. The undoped stacks' and crystalline oxides' values were calculated beforehand in the DFT code, with the same PAW files. A threshold shift is the vacuum step of a blank, which is the same stack with a layer of HfO₂, less this stack's.", "check_against_measurements": "This method missed its check: for six elements, differences between mean shifts were 0.32 V off, where 0.25 was allowed and predicting no change gives 0.44. That supports a large change's direction, and not its size. The other quantities are unchecked. No measured shift was compared for Lu. No measured shift was compared for Nb.", "limits": "There is no silicon channel, gate metal or fixed charge, and the layer was put at the interface by hand. The potentials have no explicit long-range electrostatics. PET-MAD's energies favour large dipoles more than r²SCAN's do, so it probably exaggerates differences between layers. The slab's free faces can set its gap. The melt's height is fixed by an assumed volume for each oxide, which the added thickness mostly repeats.", "note": "This is one small glass. Its step scatters from glass to glass by 0.6 to 1.2 V, depending on the layer, so only the mean of many is a prediction. A state's shares are as the DFT code divides it among the atoms, and another division would give other shares.", "zero_of_the_shifts": "The blank only adds HfO₂ to HfO₂, which should shift nothing, yet its vacuum step lies 0.26 ± 0.05 V from that of the stack with no layer, for an unknown cause. So the zero of these shifts is unsure by about that much, and those from the blank were mostly more negative than the measured ones. This layer's mean shift is negative from the blank and positive from the stack with no layer, so the calculation doesn't show which way it moves a threshold.", "threshold_shift_of_all_cells_V": {"mean": -0.07, "standard_error": 0.066, "cells": 128, "mean_from_the_stack_with_no_layer": 0.194}, "r2SCAN": {"vacuum_step_hafnia_less_silica_eV": -0.758, "slab_gap_eV": 3.493, "highest_filled_state_shares": {"O": 0.95, "Si": 0.0, "Hf": 0.04, "Lu": 0.0, "Nb": 0.0}, "lowest_empty_state_shares": {"O": 0.34, "Si": 0.02, "Hf": 0.0, "Lu": 0.02, "Nb": 0.63}, "threshold_shift_V": -1.032, "largest_force_left_eV_per_angstrom": 0.059, "dopants": {"Lu": {"effective_coordination_number": 5.04, "oxygen_bond_angstrom": 2.164, "share_of_its_oxygens_on_Si": 0.4, "share_of_its_oxygens_on_Hf": 0.1}, "Nb": {"effective_coordination_number": 4.05, "oxygen_bond_angstrom": 1.875, "share_of_its_oxygens_on_Si": 0.31, "share_of_its_oxygens_on_Hf": 0.42}}, "Si_O_Si_bridges": 43, "oxygens_on_one_Si": 10, "O_O_bonds": 0}, "structure_from_the_learned_potentials": {"cell_angstrom": [10.5, 10.5, 30.0], "elements": "O O Si O Si O Si O O O O Si O Si O O Si O O O O O O Si O O O O Si O O O Si Si Si O O Si O O Si O Si O O Si Si O O Si O Si Si O Si Si O O O O O O O O O O O Si O O Si Si Hf O O Hf O Hf Hf O O O O O O Hf O Hf O O O O O Hf Hf O Hf Hf O O Hf Hf O O Hf Hf Hf O O Hf O Hf O O O O O O Hf Hf O O O Hf O Hf O O O O O O O O O O O O Hf O O O Hf Hf O O O O O O Lu Lu O O O O O Nb Nb O O Nb Nb Nb O O O Nb O O", "tags": "11100011000100101010111111001111011110100100110001010000101110011011010122222211221222221121222212211121121121211122221212121121112111112112112111111111111111111111111111", "positions_angstrom": [[7.33, 2.831, 10.498], [3.293, 5.644, 10.142], [0.383, 7.027, 11.409], [10.055, 2.446, 9.159], [4.059, 4.326, 6.209], [10.076, 6.903, 8.0], [3.077, 5.984, 11.709], [7.999, 1.861, 12.802], [9.13, 8.247, 6.122], [6.52, 6.773, 7.964], [8.006, 0.011, 6.054], [4.176, 8.7, 10.64], [5.602, 4.932, 6.143], [1.937, 6.441, 5.901], [1.052, 7.456, 9.968], [5.473, 0.71, 6.791], [6.997, 7.663, 13.759], [7.048, 4.171, 8.196], [7.014, 6.888, 12.358], [9.766, 10.467, 7.907], [8.873, 0.653, 10.481], [5.447, 8.043, 9.972], [3.305, 9.521, 9.575], [2.98, 0.63, 9.545], [4.949, 3.745, 9.739], [9.489, 6.173, 11.362], [3.003, 5.303, 5.363], [2.064, 6.485, 7.526], [8.636, 1.926, 14.305], [3.297, 7.234, 14.67], [2.12, 3.417, 9.627], [4.053, 5.332, 12.755], [3.913, 1.186, 6.635], [7.933, 6.499, 11.086], [6.556, 3.99, 9.726], [4.401, 9.76, 11.888], [1.495, 6.035, 12.076], [9.46, 9.825, 6.417], [7.035, 5.338, 10.463], [7.665, 1.368, 8.248], [1.809, 9.397, 6.158], [8.011, 7.742, 10.022], [6.841, 5.403, 7.14], [6.835, 9.361, 8.167], [8.95, 0.372, 14.664], [0.89, 2.453, 10.11], [6.793, 7.977, 9.022], [0.389, 10.054, 5.633], [3.007, 0.001, 5.926], [4.977, 0.833, 11.742], [3.948, 2.685, 5.916], [3.47, 4.276, 9.285], [1.074, 7.456, 8.361], [0.328, 6.162, 5.596], [9.141, 1.09, 8.923], [9.542, 6.713, 6.474], [6.643, 6.514, 14.893], [3.537, 4.511, 7.689], [4.01, 1.357, 10.558], [6.437, 0.49, 11.157], [0.403, 2.778, 11.602], [3.166, 1.264, 8.081], [1.465, 8.93, 7.721], [10.054, 2.702, 14.113], [3.433, 7.668, 11.711], [2.218, 7.992, 5.396], [0.465, 0.493, 13.003], [7.708, 1.478, 11.28], [8.254, 5.712, 6.36], [1.477, 0.923, 10.024], [6.946, 0.243, 7.297], [0.703, 2.136, 13.084], [9.831, 8.806, 24.2], [2.827, 2.308, 22.631], [8.076, 4.712, 24.627], [8.079, 0.898, 23.112], [9.825, 2.31, 22.628], [4.578, 0.898, 23.115], [4.668, 5.21, 19.043], [8.002, 1.135, 20.926], [2.827, 7.556, 22.615], [1.079, 9.95, 24.632], [3.476, 3.569, 18.501], [8.082, 9.954, 24.632], [9.829, 5.029, 22.812], [6.329, 8.807, 24.204], [6.327, 10.283, 22.822], [1.08, 6.144, 23.095], [5.216, 1.606, 16.428], [6.543, 3.661, 18.621], [4.575, 9.954, 24.637], [2.971, 9.078, 18.962], [9.834, 7.556, 22.612], [2.829, 3.562, 24.213], [6.328, 3.565, 24.208], [8.076, 2.268, 24.584], [2.921, 2.563, 20.481], [9.827, 3.562, 24.21], [9.83, 10.283, 22.816], [0.134, 8.366, 12.264], [4.554, 10.288, 19.454], [8.125, 5.004, 19.371], [4.58, 2.266, 24.588], [4.681, 3.766, 20.608], [6.353, 7.821, 20.533], [1.079, 0.897, 23.11], [9.953, 2.544, 20.486], [1.032, 6.447, 20.886], [1.079, 7.508, 24.57], [9.779, 7.812, 20.539], [1.079, 4.706, 24.628], [0.848, 5.353, 18.953], [7.891, 0.707, 17.329], [9.605, 6.402, 19.104], [6.329, 5.03, 22.807], [8.082, 7.514, 24.566], [6.324, 2.309, 22.628], [2.83, 5.026, 22.814], [2.816, 7.693, 20.448], [8.079, 6.147, 23.093], [2.868, 6.12, 19.065], [4.58, 4.711, 24.628], [8.0, 6.375, 20.998], [2.828, 8.805, 24.202], [1.153, 1.263, 20.995], [8.033, 10.418, 19.268], [1.074, 2.263, 24.585], [4.685, 6.42, 20.804], [8.054, 3.634, 20.828], [6.539, 6.452, 18.905], [6.331, 7.559, 22.614], [9.894, 1.053, 19.177], [1.298, 3.736, 20.284], [6.267, 9.193, 18.964], [9.569, 9.042, 18.812], [0.859, 9.951, 17.286], [4.582, 7.513, 24.566], [8.067, 8.945, 20.796], [6.327, 2.539, 20.54], [2.829, 10.281, 22.819], [0.244, 8.626, 15.082], [1.116, 4.518, 17.112], [4.579, 6.145, 23.093], [1.179, 10.42, 19.216], [6.16, 1.203, 19.02], [2.177, 2.446, 13.513], [2.132, 1.752, 16.379], [2.874, 1.089, 19.098], [9.752, 3.902, 18.969], [0.874, 7.138, 17.552], [4.562, 5.546, 14.795], [3.65, 1.641, 14.693], [8.305, 7.918, 16.741], [7.668, 2.626, 15.418], [1.033, 8.943, 20.597], [8.318, 8.511, 13.793], [4.998, 1.576, 13.106], [6.779, 2.132, 17.106], [9.969, 9.525, 13.709], [8.054, 5.159, 17.126], [3.702, 3.789, 15.449], [2.538, 3.4, 16.862], [10.322, 8.455, 17.014], [3.823, 8.643, 13.681], [5.684, 8.628, 13.94], [4.603, 1.17, 21.013], [3.114, 10.045, 14.467], [7.023, 6.555, 16.89], [4.582, 8.92, 20.906], [5.12, 5.778, 16.968]]}, "structure_after_r2SCAN": {"cell_angstrom": [10.5, 10.5, 30.0], "elements": "O O Si O Si O Si O O O O Si O Si O O Si O O O O O O Si O O O O Si O O O Si Si Si O O Si O O Si O Si O O Si Si O O Si O Si Si O Si Si O O O O O O O O O O O Si O O Si Si Hf O O Hf O Hf Hf O O O O O O Hf O Hf O O O O O Hf Hf O Hf Hf O O Hf Hf O O Hf Hf Hf O O Hf O Hf O O O O O O Hf Hf O O O Hf O Hf O O O O O O O O O O O O Hf O O O Hf Hf O O O O O O Lu Lu O O O O O Nb Nb O O Nb Nb Nb O O O Nb O O", "tags": "11100011000100101010111111001111011110100100110001010000101110011011010122222211221222221121222212211121121121211122221212121121112111112112112111111111111111111111111111", "positions_angstrom": [[7.375, 2.834, 10.53], [3.386, 5.611, 10.182], [0.48, 6.982, 11.416], [10.055, 2.446, 9.159], [4.059, 4.326, 6.209], [10.076, 6.903, 8.0], [3.177, 5.95, 11.756], [8.074, 1.794, 12.827], [9.13, 8.247, 6.122], [6.52, 6.773, 7.964], [8.006, 0.011, 6.054], [4.203, 8.688, 10.688], [5.602, 4.932, 6.143], [1.937, 6.441, 5.901], [1.11, 7.426, 9.962], [5.473, 0.71, 6.791], [7.204, 7.63, 13.799], [7.048, 4.171, 8.196], [7.148, 6.875, 12.385], [9.766, 10.467, 7.907], [8.899, 0.643, 10.476], [5.464, 8.038, 9.988], [3.318, 9.499, 9.622], [2.994, 0.607, 9.546], [4.985, 3.703, 9.726], [9.566, 6.165, 11.323], [3.003, 5.303, 5.363], [2.064, 6.485, 7.526], [8.774, 1.858, 14.313], [3.602, 7.199, 14.779], [2.139, 3.415, 9.608], [4.159, 5.317, 12.813], [3.913, 1.186, 6.635], [8.003, 6.49, 11.071], [6.591, 3.979, 9.737], [4.471, 9.747, 11.927], [1.582, 5.97, 12.069], [9.46, 9.825, 6.417], [7.081, 5.331, 10.468], [7.665, 1.368, 8.248], [1.809, 9.397, 6.158], [8.028, 7.734, 10.005], [6.841, 5.403, 7.14], [6.835, 9.361, 8.167], [9.11, 0.309, 14.671], [0.915, 2.438, 10.094], [6.793, 7.977, 9.022], [0.389, 10.054, 5.633], [3.007, 0.001, 5.926], [5.02, 0.823, 11.734], [3.948, 2.685, 5.916], [3.505, 4.258, 9.29], [1.074, 7.456, 8.361], [0.328, 6.162, 5.596], [9.141, 1.09, 8.923], [9.542, 6.713, 6.474], [6.909, 6.491, 14.948], [3.537, 4.511, 7.689], [4.017, 1.328, 10.57], [6.472, 0.492, 11.127], [0.52, 2.734, 11.617], [3.166, 1.264, 8.081], [1.465, 8.93, 7.721], [10.175, 2.646, 14.092], [3.518, 7.636, 11.773], [2.218, 7.992, 5.396], [0.635, 0.437, 13.005], [7.75, 1.466, 11.3], [8.254, 5.712, 6.36], [1.483, 0.905, 9.986], [6.946, 0.243, 7.297], [0.845, 2.078, 13.092], [10.236, 8.815, 24.312], [3.232, 2.318, 22.743], [8.481, 4.722, 24.739], [8.484, 0.908, 23.224], [10.23, 2.32, 22.74], [4.983, 0.908, 23.227], [5.061, 5.203, 19.16], [8.402, 1.144, 21.018], [3.232, 7.566, 22.727], [1.484, 9.96, 24.744], [3.891, 3.549, 18.627], [8.487, 9.964, 24.745], [10.234, 5.038, 22.924], [6.734, 8.817, 24.316], [6.732, 10.293, 22.935], [1.485, 6.154, 23.207], [5.486, 1.567, 16.544], [6.906, 3.648, 18.722], [4.98, 9.963, 24.75], [3.376, 9.069, 19.076], [10.239, 7.566, 22.724], [3.234, 3.571, 24.325], [6.733, 3.574, 24.32], [8.481, 2.278, 24.696], [3.325, 2.561, 20.602], [10.232, 3.572, 24.322], [10.235, 10.292, 22.928], [0.302, 8.309, 12.299], [4.953, 10.282, 19.573], [8.52, 4.998, 19.458], [4.985, 2.276, 24.7], [5.077, 3.773, 20.739], [6.756, 7.819, 20.642], [1.484, 0.907, 23.222], [10.343, 2.525, 20.591], [1.436, 6.449, 20.997], [1.484, 7.518, 24.683], [10.164, 7.812, 20.645], [1.484, 4.716, 24.74], [1.248, 5.344, 19.084], [8.227, 0.721, 17.423], [10.009, 6.383, 19.226], [6.734, 5.039, 22.919], [8.486, 7.524, 24.678], [6.729, 2.319, 22.74], [3.235, 5.036, 22.926], [3.217, 7.689, 20.558], [8.484, 6.157, 23.205], [3.267, 6.115, 19.184], [4.985, 4.72, 24.741], [8.389, 6.382, 21.094], [3.233, 8.815, 24.315], [1.55, 1.255, 21.1], [8.429, 10.414, 19.36], [1.479, 2.273, 24.697], [5.091, 6.422, 20.912], [8.438, 3.645, 20.923], [6.913, 6.441, 18.985], [6.736, 7.569, 22.726], [10.297, 1.038, 19.277], [1.697, 3.722, 20.401], [6.662, 9.189, 19.083], [9.909, 9.006, 18.894], [1.224, 9.914, 17.396], [4.987, 7.523, 24.678], [8.463, 8.959, 20.913], [6.719, 2.54, 20.652], [3.234, 10.291, 22.931], [0.526, 8.646, 15.15], [1.546, 4.511, 17.251], [4.984, 6.155, 23.206], [1.594, 10.415, 19.313], [6.525, 1.206, 19.124], [2.312, 2.374, 13.57], [2.435, 1.74, 16.519], [3.272, 1.089, 19.209], [10.153, 3.892, 19.086], [1.251, 7.139, 17.651], [4.85, 5.5, 14.843], [3.835, 1.607, 14.738], [8.631, 7.877, 16.842], [7.85, 2.566, 15.454], [1.416, 8.937, 20.677], [8.561, 8.413, 13.864], [5.097, 1.599, 13.08], [7.058, 2.106, 17.205], [10.178, 9.467, 13.766], [8.421, 5.129, 17.201], [3.999, 3.728, 15.486], [2.937, 3.365, 16.998], [10.68, 8.433, 17.106], [4.037, 8.602, 13.744], [5.907, 8.62, 13.948], [5.002, 1.171, 21.127], [3.359, 9.989, 14.58], [7.366, 6.509, 16.958], [4.982, 8.921, 21.024], [5.461, 5.718, 17.042]]}, "run_times": ["melt and quench of 2 cells with the learned potential PET-MAD, 64 runs (170 atoms): 2,197 to 5,024 s each on 4 vCPUs (AMD EPYC, Intel Xeon).", "r²SCAN relaxation, 128 runs (170 atoms): 110 to 1,292 s each on 16 vCPUs (AMD EPYC, Intel Xeon).", "HSE06 single point, 4 runs (170 atoms): 473 to 808 s each on 16 vCPUs (AMD EPYC, Intel Xeon)."]}